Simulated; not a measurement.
{"formula": "La6P2SeS3", "space_group": "C2/m", "property": "orbital make-up of the electronic states", "method": {"name": "r²SCAN+rVV10, with Löwdin's projections of the states", "program": "our DFT code", "known_error": "In our tests on 61 crystals, our DFT code and VASP agreed within 0.05 eV on a centre and 1 point on a share nine times in ten, but another choice of orbitals often changes a share by 10 to 60% of itself, and typically moves a centre by 0.1 eV, or by 0.3 for an early metal's d and 0.7 for a metal's p."}, "notes": ["Our DFT code projects the states on free atoms' orbitals, made orthogonal by Löwdin's method, and our own script averages over energy, so counts and shares are approximate.", "A shell's centre is the mean energy of the middle 80% of its filled states, over all its element's atoms, and its marks are the means around their 10% and 90% points. Its count includes its share of the bonds, so a formally empty shell has one too.", "Energies are from the Fermi level, and states are counted down to −12 eV, or −17 for La 5d, P 3p, Se 4p and S 3p. A shell may have gaps between its marks, so its centre is a mean and needn't be a level. Weight in a distant band can pull a mark far out, and the centre too.", "Densities of states are of both spins, and are converged to about 5%, except beside narrow peaks and in dips. Those at the Fermi level are averaged over about 0.1 eV, so beside a steep edge they take in its tail.", "The rest of the states lies in shells that aren't named, such as most elements' outer s, or in no orbital, as between the atoms. Most metals' empty p shells aren't projected on, so their neighbours' counts and shares take in part of that weight.", "The d shell of La is wide enough to take in part of the neighbours' states, so its weight in the filled states and at the Fermi level can be too high.", "The f shell of La is empty in the free atom, so its count is mixed in from other states, and its weight in the filled states and at the Fermi level depends much on the projection.", "These states are calculated without spin–orbit coupling, which would split Se 4p."], "values": {"filled_shells": {"La 5d": {"electrons_per_atom": 2.0, "centre_eV": null, "lower_mark_eV": null, "upper_mark_eV": -0.4}, "La 4f": {"electrons_per_atom": 0.2, "centre_eV": -2.5, "lower_mark_eV": -4.8, "upper_mark_eV": -0.2}, "P 3p": {"electrons_per_atom": 3.7, "centre_eV": -2.69, "lower_mark_eV": -3.4, "upper_mark_eV": -2.4}, "Se 4p": {"electrons_per_atom": 4.5, "centre_eV": -4.29, "lower_mark_eV": -5.2, "upper_mark_eV": -3.7}, "S 3p": {"electrons_per_atom": 4.5, "centre_eV": -4.54, "lower_mark_eV": -5.1, "upper_mark_eV": -3.6}}, "states_at_the_fermi_level_per_eV_per_atom": 0.4, "mean_states_per_eV_per_atom_in_ranges_from_the_fermi_level": {"−1.5 to 0 eV": 0.22, "−0.3 to 0 eV": 0.35, "0 to 0.3 eV": 0.5, "0 to 1.5 eV": 0.78}, "shares_at_the_fermi_level_percent": {"La 5d": 73, "La 4f": 15, "S 3p": 3, "P 3p": 3, "Se 4p": 1, "the rest": 5}, "states_at_the_fermi_level_per_eV_per_atom_of_its_element": {"La 5d": 0.57, "La 4f": 0.12, "P 3p": 0.072, "Se 4p": 0.05, "S 3p": 0.052}}, "structure": {"cell": {"a": 18.357, "b": 4.218, "c": 8.435, "beta": 103.02}, "sites": [["La", "4i", 0.1685, 0, 0.5807], ["La", "4i", 0.1705, 0, 0.0901], ["La", "4i", 0.498, 0, 0.74], ["P", "4i", 0.334, 0, 0.6679], ["Se", "2a", 0, 0, 0], ["S", "2c", 0, 0, 0.5], ["S", "4i", 0.3351, 0, 0.1661]], "relaxed_in": "r²SCAN+rVV10", "starting_structure": "a calculated one from the Alexandria database"}, "ground_state": {"method": "r²SCAN+rVV10", "program": "our DFT code", "energy_above_hull_meV_per_atom": 8, "magnetic_order": "none"}, "notes_on_the_results": {"notes": ["Part of La 5d lies far down, among the s bands, which pull its lower mark down to −9.1 eV, and can pull its centre too, which comes out at −3.32 eV, so neither is given as a value.", "Within 1.5 eV of the Fermi level the density of states, per eV and atom and averaged over about 0.1 eV, is highest (1.82) at the upper end of that range. Within 1.5 eV of the Fermi level it is lowest (0.025) at the lower end of that range."]}, "run_times": {"this_property": ["Our DFT code, r²SCAN+rVV10 single point with density of states (12 atoms, 405 k-points, 2,048-point k-mesh for the density of states): 1.7 min on 16 vCPUs (AMD EPYC)."]}}